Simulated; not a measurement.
{"formula": "Fe17InO24", "space_group": "Imm2", "property": "relaxed structure and formation energy", "method": {"name": "r²SCAN+U (U = 2.5 eV on Fe)", "program": "dft", "known_error": "On oxides and halides with a U in our tests, it missed measured formation enthalpies by 0.03 eV per atom and volumes by 1% on average. Its competing phases and elements may have used any of our builds. Put on one zero, their energies agreed within 0.13 meV per atom in nine of ten, but about one magnetic run in fifty ended in another state."}, "notes": ["A learned potential took the relaxation's first steps, and DFT finished it. No distortion of lower symmetry was looked for, except any that an order of spins or orbitals brings, so the crystal may be unstable against one.", "The hull is built from a list of measured and predicted phases of these elements, in the same method. Most of those were relaxed by a learned potential and then loosely by DFT, which in a few left the potential's cell as it was.", "The energies of the metals with a U, and of O₂, F₂ and Cl₂, each have a shift that is fitted to measured formation enthalpies.", "A label such as Fe1 counts that element's sites, in the structure's order.", "The formation energy is relative to Fe's fitted energy, tetragonal In and O₂'s fitted energy.", "In our tests on oxides, the gap in r²SCAN with a U missed measured ones by 0.5 eV on average, and was about as often too wide as too narrow.", "r²SCAN+U can choose the wrong magnetic order, or give one to a crystal that really has none."], "caution": "Some of these results are doubtful; see the notes after them.", "structure": {"cell": {"a": 5.96, "b": 18.01, "c": 8.545}, "sites": [["Fe", "2a", 0, 0, 0], ["Fe", "4c", 0.2477, 0, 0.378], ["Fe", "4d", 0, 0.0852, 0.6315], ["Fe", "4d", 0, 0.1657, 0.2606], ["Fe", "4d", 0, 0.2514, 0.6228], ["Fe", "4d", 0, 0.3323, 0.0009], ["Fe", "4d", 0, 0.4162, 0.6378], ["Fe", "8e", 0.2471, 0.1692, 0.8824], ["In", "2b", 0, 0.5, 0.2654], ["O", "4c", 0.2239, 0, 0.623], ["O", "4c", 0.2668, 0, 0.1261], ["O", "4d", 0, 0.0818, 0.39], ["O", "4d", 0, 0.0834, 0.8676], ["O", "4d", 0, 0.2485, 0.3921], ["O", "4d", 0, 0.2467, 0.8713], ["O", "4d", 0, 0.4062, 0.4011], ["O", "4d", 0, 0.4176, 0.8716], ["O", "8e", 0.2366, 0.1671, 0.6294], ["O", "8e", 0.2346, 0.3331, 0.6353]], "relaxed_in": "r²SCAN+U (U = 2.5 eV on Fe)", "before_relaxation": {"source": "a calculated one from the Materials Project", "space_group": "Imm2", "cell": {"a": 6.001, "b": 18.14, "c": 8.601}, "sites": [["Fe", "2a", 0, 0, 0], ["Fe", "4c", 0.2452, 0, 0.3835], ["Fe", "4d", 0, 0.0825, 0.6319], ["Fe", "4d", 0, 0.1656, 0.2702], ["Fe", "4d", 0, 0.2482, 0.6326], ["Fe", "4d", 0, 0.3352, 0.0059], ["Fe", "4d", 0, 0.4155, 0.6441], ["Fe", "8e", 0.2472, 0.1682, 0.8881], ["In", "2b", 0, 0.5, 0.2655], ["O", "4c", 0.2145, 0, 0.6253], ["O", "4c", 0.2624, 0, 0.1382], ["O", "4d", 0, 0.0809, 0.4035], ["O", "4d", 0, 0.0833, 0.862], ["O", "4d", 0, 0.2493, 0.3995], ["O", "4d", 0, 0.2487, 0.8767], ["O", "4d", 0, 0.4084, 0.4078], ["O", "4d", 0, 0.4215, 0.8767], ["O", "8e", 0.2306, 0.164, 0.6344], ["O", "8e", 0.2346, 0.3325, 0.6418]]}}, "values": {"formation_energy_eV_per_atom": -1.654, "energy_above_hull_meV_per_atom": 8, "band_gap_eV": 0.54, "density_g_per_cm3": 5.24, "volume_Å3_per_atom": 10.92, "magnetic_order": "ferrimagnetic", "kind_of_order_is_decided_in_this_method": true, "net_moment_μB_per_formula_unit": 29.0, "dimensions_of_bonding": 3, "is_polar": true, "nearest_neighbours_Å": {"Fe–O": 1.87, "In–O": 2.05}, "neighbours": {"Fe1, Fe4 and Fe6": "4 O at 1.87 to 1.92 Å [FeO₄ tetrahedron]", "Fe2 and Fe8": "6 O at 2.03 to 2.16 Å [FeO₆ octahedron, angles 83 to 96°]", "Fe3, Fe5 and Fe7": "6 O at 1.97 to 2.13 Å [FeO₆ octahedron, angles 82 to 95°]", "In": "4 O at 2.05 Å [InO₄ tetrahedron]", "O1 and O7": "3 Fe at 2.03 to 2.10 Å and 1 In at 2.05 Å", "O2, O3, O4, O6, O8 and O10": "4 Fe at 1.87 to 2.16 Å", "O5": "4 Fe (1 at 1.87, 1 at 1.97 and 2 at 2.12 Å)", "O9": "4 Fe at 1.92 to 2.16 Å"}, "shortest_distances_of_other_pairs_Å": {"Fe–Fe": 2.92, "Fe–In": 3.52}, "lowest_mixture_of_other_formulas": [{"formula": "Fe3O4", "space_group": "Imma", "share_of_atoms": 0.938, "formation_energy_eV_per_atom": -1.65, "structure_is_from": "the Materials Project"}, {"formula": "In2O3", "space_group": "Ia-3", "share_of_atoms": 0.059, "formation_energy_eV_per_atom": -1.94, "structure_is_from": "the Materials Project"}, {"formula": "Fe", "share_of_atoms": 0.003}], "energy_above_that_mixture_meV_per_atom": 8}, "notes_on_the_results": {"notes": ["Through its 4 to 6 O, each Fe shares edges with 0 to 6 Fe, and corners with 4 to 12 Fe (Fe–O–Fe 121 to 129°) and 0 to 2 In. Through its 4 O, In shares corners with 12 Fe.", "No other structure of this formula was found to lie lower.", "The lowest calculated mixture of competing phases rests on the fitted energy of Fe, with which that metal's compounds are usually off by 0.1 eV for each of its atoms, and seldom by over 0.3. Alloys and other metal-rich compounds of Fe are left out in r²SCAN+U, and one of them might lower the mixture.", "Occupations of the d shells' natural orbitals, out of 1 for each spin, with U = 2.5 eV on Fe: Fe1, majority 0.99 × 5 and minority 0.23, 0.21, 0.20, 0.14, 0.13; Fe2, majority 1.00 × 2, 0.99, 0.98 × 2 and minority 0.94, 0.14, 0.11, 0.04 × 2; Fe3, majority 1.00 × 3, 0.99 × 2 and minority 0.27 × 2, 0.11, 0.10, 0.07; Fe4, majority 0.99 × 5 and minority 0.23, 0.21, 0.20, 0.14 × 2. Other sites are left out.", "The electrons with a U may settle in several states, and this is the lowest that a search found in this cell.", "Whether the band gap is direct is left open, since the calculated cell is nearly 3 copies of a smaller one, whose bands it folds together."]}, "run_times": {"relaxation_and_ground_state": ["The learned potential PET-OMat, first guess at the structure, which DFT may not use (42 atoms): 18 s on 4 vCPUs (AMD EPYC).", "r²SCAN+U single point, 81 runs: from 8 s (42 atoms, 48 k-points, light settings) to 3.9 min (84 atoms, 24 k-points, spin-polarised, light settings) on 16 vCPUs, summing to 1.8 h.", "r²SCAN+U single point, 2 runs (42 atoms, 15 k-points, spin-polarised, light settings): 44 to 88 s each on 4 vCPUs (Intel Xeon).", "r²SCAN+U search for the lowest filling of the orbitals (42 atoms, 9 k-points, spin-polarised, light settings): 3.9 min on 16 vCPUs (AMD EPYC).", "r²SCAN+U search for the lowest filling of the orbitals (42 atoms, 9 k-points, spin-polarised, light settings): 2.3 min on 4 vCPUs (Intel Xeon).", "r²SCAN+U relaxation, 2 runs (42 atoms, 48 k-points, spin-polarised, 7 steps): 89 s to 4.3 min each on 16 vCPUs.", "r²SCAN+U single point with band energies, 2 runs (42 atoms, 96 k-points, spin-polarised): 48 s (bands at 23 k-points) and 2.9 min (bands at 79 k-points) on 16 vCPUs.", "Together these used 32 vCPU-hours."]}}